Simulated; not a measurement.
{"what": "the Zr 3d, Hf 4f and O 1s XPS lines at a defect", "defect": "a vacancy of O", "place": "1.8 Å into the orthorhombic Hf₀.₅Zr₀.₅O₂ from interface 2, orthorhombic Hf₀.₅Zr₀.₅O₂(100) over amorphous SiO₂", "stack": "orthorhombic Hf₀.₅Zr₀.₅O₂(100) on amorphous SiO₂", "series": ["XPS lines: the O vacancy in a stack of orthorhombic Hf₀.₅Zr₀.₅O₂(100) on amorphous SiO₂, by its depth at interface 2, orthorhombic Hf₀.₅Zr₀.₅O₂(100) over amorphous SiO₂"], "model": "The clean cell has 261 atoms and is 11.3 × 11.3 Å in the plane. It repeats 13 Å of orthorhombic Hf₀.₅Zr₀.₅O₂ and 13 Å of amorphous SiO₂, with no vacuum. The periodic stack has 13 Å of orthorhombic Hf₀.₅Zr₀.₅O₂(100), at its own lattice, and 13 Å of amorphous SiO₂, with two abrupt interfaces and no hydrogen. The crystal's longest axis is normal to the interfaces, so it is polarised along them, and not across them. The glass was melted and quenched between the crystal's faces, with springs to keep the crystal whole, on the learned potential NEP89, and then annealed on the learned potential PET-MAD, while a restraint kept the layers from polarising along the normal. This one was chosen from 8 that r²SCAN relaxed, by their energies, gaps, built-in fields and odd coordinations. It was made with Hf, of which Zr then replaced half, in an ordered pattern. r²SCAN aged it by keeping whichever of 252 local disturbances lowered it, and relaxed its atoms and its period. It is one model of many possible local structures.", "method": "XPS binding energies by ΔSCF in VASP 6.6.1, with plane waves to 420 eV and PAW potentials, in the screened hybrid HSE06, the meta-GGA r²SCAN and the GGA PBEsol, each self-consistent. A binding energy is the total energy with one core electron taken from one atom, less the ground state's, with the atoms held. The valence electrons relax about the hole. The hole is spherical and has no spin, and the other core electrons are frozen, so there are no multiplets, spin–orbit splittings, satellites or widths. The structures were relaxed beforehand in our DFT code's HSE06. The runs have the one k-point (¼, ¼, ¼). The electron leaves the cell, and the hole's periodic images are removed by this study's own solution of Komsa and Pasquarello's model, with the layers' calculated optical permittivities. That leaves a lone hole at its nearest interface, with the thick layer on each side going on for ever, and with any layer of under 8.5 Å between them as it is. No layer has free carriers. The defect has the lowest form that a search found near its site, from starts that were built by rule or proposed by learned potentials. It's named as it was built, and its bonds show what it became. Only a few of the added and near atoms have a hole. Most near ones were picked for a bond to an added atom or for the largest change of their potential in our DFT code, so they aren't typical. Each charge has the spin that a search for lower electronic states found in our DFT code, and keeps it with the hole. Of the charges that stayed at the defect, those given are up to three that HSE06 has lowest as the Fermi level crosses the gap of orthorhombic Hf₀.₅Zr₀.₅O₂, with the one at its top, and the neutral one of a bare O vacancy. None under −4 was tried, and those over +4 only for some impurities and added protons. The defect's own images are removed by that model too, with static permittivities, and its cell is lined up with the clean stack at the far atoms. The PAW files are Hf_sv_GW, O, Si_GW and Zr_sv. VASP's warning from BRMIX comes once, as a charged cell's run starts from neutral atoms' densities, and is harmless there. Where mixing didn't settle, a run went on by direct minimisation, and any error from FEXCP is that first try's.", "known_errors": "Against measurements, this study's HSE06 values (r²SCAN's at metals) were off on average by 0.32 eV (28.4%) in 55 shifts of atoms at interfaces or defects (with the right sign in 50 of the 51 of 0.3 eV or more), 0.33 eV (12.1%) in 16 shifts between layers (with the right sign in 16 of the 16 of 0.3 eV or more) and 0.42 eV (42% of a typical shift of 1 eV) in 38 lines counted from another element's or from a metal's Fermi level. Our marks are 25% with nine right signs in ten for each of the first two groups, and 0.5 eV for the third. By those, the first misses. Without GeO₂'s values, whose miss led us to change Ge's PAW file, the first group was 0.29 eV (26.6%) off, and the first misses. 49 more measured values have no calculated one. A measured peak's assignment to a bonding is itself often inferred, and some were measured on another shell, as Ga's and Ge's 3d. Of the shifts in the first two groups, O's 12 were 0.50 eV (32.1%) off. As a test of the frozen core, HSE06's shifts between gas molecules were set against all-electron ΔSCF in PySCF: Zr 3d was, in one shift, 0.09 eV (4%) too large; Hf 4f was, on average over 3 shifts, 0.29 eV (21%) too large; O 1s was, on average over 15 shifts, 0.02 eV (1%) off. In r²SCAN, a cell of twice the area moved six shifts in three clean stacks by up to 0.04 eV (4% of a shift of 1 eV), and a 4 × 4 mesh of k-points by up to 0.01. A shift between two layers includes this model's interface dipole. Its error can only be judged from the band offsets, which have the functional's own error too. Over this study's defects the size checks average 0.02, 0.03 and 0.07 eV at charges 0, ±1 and ±2 (about 9, 3 and 6% of the initial-state changes), though far-reaching forms have none. At ±3 and ±4, where few have one, the correction for the defect's images averages 0.4 eV (25%). No higher charge has one, so those are the least sure. ", "conventions": "A shift is positive where the binding energy is higher, and counts from a layer's mean line in the clean stack: Zr 3d, Hf 4f and O 1s from that of the orthorhombic Hf₀.₅Zr₀.₅O₂. A mean line is that of the layer's regular inner atoms, with their mean initial state and the mean screening of up to three of them. A shift's initial-state part is that of the core's Kohn–Sham level in the ground state, and its final-state part is the rest, which comes from how the hole is screened. Each binding energy is calculated as a difference from the same line in a gas, and put on an absolute scale by the measured O 1s at 539.9 eV in H₂O (as given in Huang, J. Chem. Theory Comput., 20, 7990, 2024). A shift uses no measured value. The valence edge of orthorhombic Hf₀.₅Zr₀.₅O₂ is its bulk's, at the layer's middle in the clean stack, in each functional's own bands, and a crystal's includes spin–orbit coupling. Its distance from this cell's last filled level is our DFT code's, with r²SCAN's for PBEsol. A measurement from the Fermi level is higher by that level's height over the edge. An IAO charge is an atom's charge in our DFT code's intrinsic atomic orbitals, in HSE06, without the hole. Atoms keep their numbers in the clean stack. A depth counts from the plane that divides two layers, which an interface's own atoms can lie on either side of. Interface 1 is orthorhombic Hf₀.₅Zr₀.₅O₂(100) under amorphous SiO₂. Interface 2 is orthorhombic Hf₀.₅Zr₀.₅O₂(100) over amorphous SiO₂. Added atoms follow the last. A change is an atom's binding energy with the defect, less its own in the clean stack. Places in Å count from the defect's centre, with z across the layers. A size check is what a cell of twice the area, relaxed again, would add to a line's initial-state part, going by the potential at that atom in our DFT code's HSE06. The values don't include it.", "mean_lines_of_the_clean_stack": [{"line": "Hf 4f", "layer": "orthorhombic Hf₀.₅Zr₀.₅O₂", "inner_atoms": 15, "of_which_a_hole_counts_in_the_mean": 3, "shift_eV": "the zero", "Hf 4f binding energy from the valence edge of orthorhombic Hf₀.₅Zr₀.₅O₂, less that of gaseous HfF₄ from the vacuum, eV": {"HSE06": -11.66, "r²SCAN": -10.88, "PBEsol": -10.62}, "standard_deviation_of_their_initial_state_shifts_in_PBEsol_eV": 0.1, "slope_of_the_layer's_initial_state_shifts_along_z_in_PBEsol_eV_per_nm": 0.14, "part of the line that is screening by the other layers, in the continuum model, eV": 0.06}, {"line": "Zr 3d", "layer": "orthorhombic Hf₀.₅Zr₀.₅O₂", "inner_atoms": 15, "of_which_a_hole_counts_in_the_mean": 3, "shift_eV": "the zero", "Zr 3d binding energy from the valence edge of orthorhombic Hf₀.₅Zr₀.₅O₂, less that of gaseous ZrF₄ from the vacuum, eV": {"HSE06": -11.93, "r²SCAN": -11.14, "PBEsol": -10.85}, "standard_deviation_of_their_initial_state_shifts_in_PBEsol_eV": 0.07, "slope_of_the_layer's_initial_state_shifts_along_z_in_PBEsol_eV_per_nm": 0.14, "part of the line that is screening by the other layers, in the continuum model, eV": 0.05}, {"line": "O 1s", "layer": "orthorhombic Hf₀.₅Zr₀.₅O₂", "inner_atoms": 46, "of_which_a_hole_counts_in_the_mean": 3, "shift_eV": "the zero", "O 1s binding energy from the valence edge of orthorhombic Hf₀.₅Zr₀.₅O₂, eV": {"HSE06": 527.29, "r²SCAN": 527.99, "PBEsol": 528.4}, "standard_deviation_of_their_initial_state_shifts_in_PBEsol_eV": 0.2, "slope_of_the_layer's_initial_state_shifts_along_z_in_PBEsol_eV_per_nm": 0.14, "part of the line that is screening by the other layers, in the continuum model, eV": 0.05}, {"line": "O 1s", "layer": "amorphous SiO₂", "inner_atoms": 40, "of_which_a_hole_counts_in_the_mean": 3, "shift_eV": {"HSE06": 1.84, "r²SCAN": 1.93, "PBEsol": 1.84}, "O 1s binding energy from the valence edge of orthorhombic Hf₀.₅Zr₀.₅O₂, eV": {"HSE06": 529.13, "r²SCAN": 529.92, "PBEsol": 530.24}, "standard_deviation_of_their_initial_state_shifts_in_PBEsol_eV": 0.16, "slope_of_the_layer's_initial_state_shifts_along_z_in_PBEsol_eV_per_nm": -0.28, "part of the line that is screening by the other layers, in the continuum model, eV": -0.11}], "the_same_atoms_in_the_clean_stack": [{"atom": "Zr13", "place": "3.6 Å into the orthorhombic Hf₀.₅Zr₀.₅O₂ from interface 2", "bonds_angstrom": {"O87": 2.021, "O91": 2.051, "O72": 2.107, "O110": 2.135, "O122": 2.166, "O112": 2.244, "O64": 2.492}, "iao_charge": 1.6, "Zr 3d shift, eV": {"HSE06": -0.12, "r²SCAN": -0.11, "PBEsol": -0.11}, "parts_of_PBEsol's_shift_eV": {"initial_state": -0.16, "final_state": 0.05}}, {"atom": "Hf8", "place": "1.4 Å into the orthorhombic Hf₀.₅Zr₀.₅O₂ from interface 2", "bonds_angstrom": {"O136": 1.942, "O122": 2.081, "O111": 2.14, "O93": 2.161, "O261": 2.249, "O227": 2.276, "O110": 2.306}, "iao_charge": 1.54, "Hf 4f shift, eV": {"HSE06": -0.05, "r²SCAN": -0.03, "PBEsol": -0.03}, "parts_of_PBEsol's_shift_eV": {"initial_state": -0.14, "final_state": 0.11}}, {"atom": "O208", "place": "0.9 Å into the amorphous SiO₂ from interface 2", "bonds_angstrom": {"Si151": 1.604, "Zr4": 2.041}, "bond_angles_degrees": [103], "iao_charge": -0.87, "O 1s shift, eV": {"HSE06": -0.44, "r²SCAN": -0.39, "PBEsol": -0.38}, "parts_of_PBEsol's_shift_eV": {"initial_state": -1.04, "final_state": 0.66}}, {"atom": "O91", "place": "3.0 Å into the orthorhombic Hf₀.₅Zr₀.₅O₂ from interface 2", "bonds_angstrom": {"Hf20": 2.005, "Zr13": 2.051, "Hf9": 2.508}, "bond_angles_degrees": [111, 121, 127], "iao_charge": -0.78, "O 1s shift, eV": {"HSE06": -0.66, "r²SCAN": -0.62, "PBEsol": -0.59}, "parts_of_PBEsol's_shift_eV": {"initial_state": -0.51, "final_state": -0.08}}], "with_the_defect": [{"charge": "+2", "net_spin_moment_mu_B": 0, "Fermi levels at which our DFT code's HSE06 has it lowest of the charges that stayed at the defect, in eV over the valence edge of orthorhombic Hf₀.₅Zr₀.₅O₂ where that layer comes nearest, in a gap of 5.57 eV": [0.0, 3.78], "place": "1.8 Å into the orthorhombic Hf₀.₅Zr₀.₅O₂ from interface 2", "new_bonds_angstrom": {"Zr4–O91": 2.09, "Zr5–O95": 2.25, "Hf8–O208": 2.49, "Zr13–O60": 2.6}, "broken_bonds_angstrom": {"Hf9–O91": 3.22, "Hf10–O95": 2.99}, "atoms_with_a_hole": [{"atom": "Zr13", "which": "2.4 Å from the defect's centre", "place": "3.9 Å into the orthorhombic Hf₀.₅Zr₀.₅O₂ from interface 2", "bonds_angstrom": {"O87": 1.994, "O72": 2.009, "O91": 2.026, "O110": 2.05, "O64": 2.302, "O112": 2.329, "O60": 2.602}, "iao_charge": 1.57, "Zr 3d shift, eV": {"HSE06": 0.15, "r²SCAN": 0.13, "PBEsol": 0.11}, "parts_of_PBEsol's_shift_eV": {"initial_state": 0.05, "final_state": 0.06}, "change_eV": {"HSE06": 0.27, "r²SCAN": 0.24, "PBEsol": 0.22}, "parts_of_PBEsol's_change_eV": {"initial_state": 0.21, "final_state": 0.01}, "size_check_eV": -0.01}, {"atom": "Hf8", "which": "2.2 Å from the defect's centre", "place": "1.1 Å into the orthorhombic Hf₀.₅Zr₀.₅O₂ from interface 2", "bonds_angstrom": {"O136": 1.908, "O111": 2.11, "O227": 2.132, "O261": 2.217, "O110": 2.276, "O93": 2.327, "O208": 2.485}, "iao_charge": 1.58, "Hf 4f shift, eV": {"HSE06": 0.72, "r²SCAN": 0.68, "PBEsol": 0.64}, "parts_of_PBEsol's_shift_eV": {"initial_state": 0.55, "final_state": 0.09}, "change_eV": {"HSE06": 0.76, "r²SCAN": 0.71, "PBEsol": 0.67}, "parts_of_PBEsol's_change_eV": {"initial_state": 0.69, "final_state": -0.02}, "size_check_eV": 0.06}, {"atom": "O208", "which": "2.0 Å from the defect's centre", "place": "0.1 Å into the amorphous SiO₂ from interface 2", "bonds_angstrom": {"Si151": 1.693, "Zr4": 2.196, "Hf8": 2.485}, "bond_angles_degrees": [97, 114, 129], "iao_charge": -0.9, "O 1s shift, eV": {"HSE06": 0.99, "r²SCAN": 0.99, "PBEsol": 0.89}, "parts_of_PBEsol's_shift_eV": {"initial_state": 0.48, "final_state": 0.41}, "change_eV": {"HSE06": 1.43, "r²SCAN": 1.38, "PBEsol": 1.27}, "parts_of_PBEsol's_change_eV": {"initial_state": 1.51, "final_state": -0.24}, "size_check_eV": 0.07}, {"atom": "O91", "which": "2.2 Å from the defect's centre", "place": "2.8 Å into the orthorhombic Hf₀.₅Zr₀.₅O₂ from interface 2", "bonds_angstrom": {"Zr13": 2.026, "Zr4": 2.094, "Hf20": 2.23}, "bond_angles_degrees": [110, 113, 125], "iao_charge": -0.79, "O 1s shift, eV": {"HSE06": 0.31, "r²SCAN": 0.3, "PBEsol": 0.26}, "parts_of_PBEsol's_shift_eV": {"initial_state": 0.31, "final_state": -0.05}, "change_eV": {"HSE06": 0.97, "r²SCAN": 0.92, "PBEsol": 0.85}, "parts_of_PBEsol's_change_eV": {"initial_state": 0.82, "final_state": 0.03}, "size_check_eV": 0.03}], "near_atoms_angstrom": {"O110": [1.73, -0.36, 0.84], "O208": [-0.34, 0.37, -1.92], "Zr4": [-2.03, -0.09, -0.59], "O91": [-1.41, -1.33, 0.98], "Hf8": [1.65, 1.28, -0.73], "Zr13": [0.26, -1.06, 2.09], "O109": [-2.18, 1.53, 0.71], "O87": [-0.64, 0.58, 2.77], "O93": [0.83, 2.59, 1.0], "O112": [0.73, -2.81, 0.64], "O261": [2.53, -0.56, -1.59], "O248": [-1.8, -2.09, -1.59], "Zr2": [2.35, -2.32, -0.46], "O136": [0.87, 2.8, -1.59], "Hf19": [-0.93, 2.54, 2.18], "Si151": [-1.23, 1.06, -3.18], "O143": [-2.28, 1.78, -2.12]}, "PBEsol's initial-state changes of the near atoms' lines, with no hole, eV": {"O110 1s": 0.7, "O208 1s": 1.51, "Zr4 3d": 0.71, "O91 1s": 0.82, "Hf8 4f": 0.69, "Zr13 3d": 0.21, "O109 1s": 0.36, "O87 1s": 0.2, "O93 1s": 0.48, "O112 1s": 0.35, "O261 1s": 0.27, "O248 1s": 0.53, "Zr2 3d": 0.57, "O136 1s": 0.24, "Hf19 4f": 0.18, "Si151 2p": 1.01, "O143 1s": 0.34}}, {"charge": "0", "net_spin_moment_mu_B": 0, "Fermi levels at which our DFT code's HSE06 has it lowest of the charges that stayed at the defect, in eV over the valence edge of orthorhombic Hf₀.₅Zr₀.₅O₂ where that layer comes nearest, in a gap of 5.57 eV": [4.03, 4.95], "place": "1.8 Å into the orthorhombic Hf₀.₅Zr₀.₅O₂ from interface 2", "new_bonds_angstrom": {"Zr4–O91": 2.16, "Zr5–O95": 2.37}, "broken_bonds_angstrom": {"Zr4–O143": 3.05, "Hf9–O91": 3.13, "Hf10–O95": 2.89}, "atoms_with_a_hole": [{"atom": "Zr13", "which": "2.2 Å from the defect's centre", "place": "3.7 Å into the orthorhombic Hf₀.₅Zr₀.₅O₂ from interface 2", "bonds_angstrom": {"O87": 2.007, "O91": 2.042, "O110": 2.065, "O72": 2.113, "O112": 2.321, "O64": 2.356}, "iao_charge": 1.36, "Zr 3d shift, eV": {"HSE06": -1.19, "r²SCAN": -1.09, "PBEsol": -0.98}, "parts_of_PBEsol's_shift_eV": {"initial_state": -0.6, "final_state": -0.38}, "change_eV": {"HSE06": -1.07, "r²SCAN": -0.98, "PBEsol": -0.87}, "parts_of_PBEsol's_change_eV": {"initial_state": -0.44, "final_state": -0.43}, "size_check_eV": 0.02}, {"atom": "Hf8", "which": "2.0 Å from the defect's centre", "place": "1.4 Å into the orthorhombic Hf₀.₅Zr₀.₅O₂ from interface 2", "bonds_angstrom": {"O136": 1.926, "O111": 2.13, "O93": 2.225, "O261": 2.232, "O110": 2.284, "O227": 2.315}, "iao_charge": 1.32, "Hf 4f shift, eV": {"HSE06": -0.69, "r²SCAN": -0.66, "PBEsol": -0.53}, "parts_of_PBEsol's_shift_eV": {"initial_state": -0.18, "final_state": -0.35}, "change_eV": {"HSE06": -0.64, "r²SCAN": -0.63, "PBEsol": -0.5}, "parts_of_PBEsol's_change_eV": {"initial_state": -0.05, "final_state": -0.45}, "size_check_eV": 0.0}, {"atom": "O208", "which": "2.5 Å from the defect's centre", "place": "0.5 Å into the amorphous SiO₂ from interface 2", "bonds_angstrom": {"Si151": 1.616, "Zr4": 2.056}, "bond_angles_degrees": [120], "iao_charge": -0.87, "O 1s shift, eV": {"HSE06": -0.57, "r²SCAN": -0.49, "PBEsol": -0.46}, "parts_of_PBEsol's_shift_eV": {"initial_state": -0.9, "final_state": 0.44}, "change_eV": {"HSE06": -0.14, "r²SCAN": -0.1, "PBEsol": -0.07}, "parts_of_PBEsol's_change_eV": {"initial_state": 0.14, "final_state": -0.21}, "size_check_eV": 0.06}, {"atom": "O91", "which": "2.4 Å from the defect's centre", "place": "2.9 Å into the orthorhombic Hf₀.₅Zr₀.₅O₂ from interface 2", "bonds_angstrom": {"Zr13": 2.042, "Hf20": 2.073, "Zr4": 2.163}, "bond_angles_degrees": [102, 113, 126], "iao_charge": -0.76, "O 1s shift, eV": {"HSE06": -0.35, "r²SCAN": -0.32, "PBEsol": -0.28}, "parts_of_PBEsol's_shift_eV": {"initial_state": -0.19, "final_state": -0.09}, "change_eV": {"HSE06": 0.32, "r²SCAN": 0.29, "PBEsol": 0.31}, "parts_of_PBEsol's_change_eV": {"initial_state": 0.32, "final_state": -0.01}, "size_check_eV": 0.02}], "near_atoms_angstrom": {"Zr4": [-1.71, -0.17, -0.45], "Hf8": [1.61, 1.18, -0.43], "Zr13": [0.39, -0.96, 1.92], "O91": [-1.39, -1.59, 1.14], "O110": [2.18, -0.53, 0.98], "O208": [-0.86, 0.19, -2.29], "O109": [-2.21, 1.61, 0.67], "O87": [-0.66, 0.52, 2.78], "O261": [2.48, -0.54, -1.56], "O93": [0.96, 2.58, 1.16], "O112": [0.84, -2.81, 0.59], "O136": [0.69, 2.56, -1.41], "O248": [-1.77, -2.16, -1.46], "Zr2": [2.45, -2.3, -0.48], "Hf19": [-0.88, 2.5, 2.18], "O113": [-3.52, -0.52, 0.71], "O188": [0.98, -2.91, -2.08]}, "PBEsol's initial-state changes of the near atoms' lines, with no hole, eV": {"Zr4 3d": -0.15, "Hf8 4f": -0.05, "Zr13 3d": -0.44, "O91 1s": 0.32, "O110 1s": 0.16, "O208 1s": 0.14, "O109 1s": 0.03, "O87 1s": -0.02, "O261 1s": -0.06, "O93 1s": 0.19, "O112 1s": 0.02, "O136 1s": -0.05, "O248 1s": 0.02, "Zr2 3d": 0.11, "Hf19 4f": -0.04, "O113 1s": 0.0, "O188 1s": 0.17}}, {"charge": "−2", "net_spin_moment_mu_B": 0, "Fermi levels at which our DFT code's HSE06 has it lowest of the charges that stayed at the defect, in eV over the valence edge of orthorhombic Hf₀.₅Zr₀.₅O₂ where that layer comes nearest, in a gap of 5.57 eV": [4.97, 5.57], "place": "1.8 Å into the orthorhombic Hf₀.₅Zr₀.₅O₂ from interface 2", "new_bonds_angstrom": {"Zr4–O91": 2.18, "Zr5–O95": 2.48}, "broken_bonds_angstrom": {"Zr4–O143": 3.17, "Hf8–O227": 2.99, "Hf9–O91": 2.99}, "atoms_with_a_hole": [{"atom": "Zr13", "which": "2.1 Å from the defect's centre", "place": "3.6 Å into the orthorhombic Hf₀.₅Zr₀.₅O₂ from interface 2", "bonds_angstrom": {"O91": 2.046, "O87": 2.071, "O110": 2.091, "O72": 2.201, "O112": 2.352, "O64": 2.464}, "iao_charge": 1.12, "Zr 3d shift, eV": {"HSE06": -2.76, "r²SCAN": -2.47, "PBEsol": -2.15}, "parts_of_PBEsol's_shift_eV": {"initial_state": -1.42, "final_state": -0.73}, "change_eV": {"HSE06": -2.64, "r²SCAN": -2.36, "PBEsol": -2.04}, "parts_of_PBEsol's_change_eV": {"initial_state": -1.26, "final_state": -0.78}}, {"atom": "Hf8", "which": "1.8 Å from the defect's centre", "place": "1.5 Å into the orthorhombic Hf₀.₅Zr₀.₅O₂ from interface 2", "bonds_angstrom": {"O136": 1.937, "O111": 2.166, "O261": 2.197, "O93": 2.271, "O110": 2.321, "Zr4": 3.383}, "iao_charge": 1.08, "Hf 4f shift, eV": {"HSE06": -2.07, "r²SCAN": -1.95, "PBEsol": -1.65}, "parts_of_PBEsol's_shift_eV": {"initial_state": -1.0, "final_state": -0.65}, "change_eV": {"HSE06": -2.03, "r²SCAN": -1.91, "PBEsol": -1.63}, "parts_of_PBEsol's_change_eV": {"initial_state": -0.86, "final_state": -0.77}}, {"atom": "O208", "which": "2.5 Å from the defect's centre", "place": "0.5 Å into the amorphous SiO₂ from interface 2", "bonds_angstrom": {"Si151": 1.61, "Zr4": 2.063}, "bond_angles_degrees": [122], "iao_charge": -0.88, "O 1s shift, eV": {"HSE06": -0.95, "r²SCAN": -0.85, "PBEsol": -0.78}, "parts_of_PBEsol's_shift_eV": {"initial_state": -1.26, "final_state": 0.48}, "change_eV": {"HSE06": -0.52, "r²SCAN": -0.46, "PBEsol": -0.4}, "parts_of_PBEsol's_change_eV": {"initial_state": -0.23, "final_state": -0.17}}, {"atom": "O91", "which": "2.5 Å from the defect's centre", "place": "2.9 Å into the orthorhombic Hf₀.₅Zr₀.₅O₂ from interface 2", "bonds_angstrom": {"Zr13": 2.046, "Hf20": 2.064, "Zr4": 2.179}, "bond_angles_degrees": [95, 113, 128], "iao_charge": -0.76, "O 1s shift, eV": {"HSE06": -0.74, "r²SCAN": -0.68, "PBEsol": -0.59}, "parts_of_PBEsol's_shift_eV": {"initial_state": -0.49, "final_state": -0.1}, "change_eV": {"HSE06": -0.08, "r²SCAN": -0.06, "PBEsol": 0.0}, "parts_of_PBEsol's_change_eV": {"initial_state": 0.02, "final_state": -0.02}}], "near_atoms_angstrom": {"Zr4": [-1.68, -0.22, -0.44], "Hf8": [1.42, 1.11, -0.28], "Zr13": [0.38, -0.98, 1.78], "O208": [-0.88, 0.24, -2.28], "O91": [-1.41, -1.71, 1.12], "O110": [2.28, -0.65, 0.98], "O109": [-2.28, 1.55, 0.69], "O261": [2.45, -0.31, -1.61], "O87": [-0.8, 0.35, 2.83], "O136": [0.72, 2.53, -1.39], "O112": [0.9, -2.95, 0.58], "Hf19": [-0.83, 2.28, 2.06], "O248": [-1.78, -2.17, -1.51], "O93": [0.97, 2.8, 1.17], "Zr2": [2.34, -2.1, -0.56], "O113": [-3.53, -0.56, 0.73], "O188": [0.94, -2.86, -2.15]}, "PBEsol's initial-state changes of the near atoms' lines, with no hole, eV": {"Zr4 3d": -0.77, "Hf8 4f": -0.86, "Zr13 3d": -1.26, "O208 1s": -0.23, "O91 1s": 0.02, "O110 1s": -0.1, "O109 1s": -0.39, "O261 1s": -0.5, "O87 1s": -0.4, "O136 1s": -0.47, "O112 1s": -0.29, "Hf19 4f": -0.42, "O248 1s": -0.33, "O93 1s": -0.19, "Zr2 3d": -0.56, "O113 1s": -0.41, "O188 1s": -0.22}}], "agreement_of_the_functionals_on_the_changes": {"margin": 0.1, "all methods": {"on_each_atom's_sign": {"agree": 10, "disagree": 0, "too_close_to_tell": 2}, "on_each_pair's_order": {"agree": 63, "disagree": 0, "too_close_to_tell": 3}}, "r²SCAN against HSE06": {"on_each_atom's_sign": {"agree": 10, "disagree": 0, "too_close_to_tell": 2}, "on_each_pair's_order": {"agree": 64, "disagree": 0, "too_close_to_tell": 2}, "mean_difference": 0.0342, "mean_absolute_difference_as_percent_of_the_mean_size": 7.6, "mean_absolute_difference_in_changes_between_atoms_as_percent_of_their_mean_size": 7.4}, "PBEsol against HSE06": {"on_each_atom's_sign": {"agree": 10, "disagree": 0, "too_close_to_tell": 2}, "on_each_pair's_order": {"agree": 63, "disagree": 0, "too_close_to_tell": 3}, "mean_difference": 0.0983, "mean_absolute_difference_as_percent_of_the_mean_size": 18.8, "mean_absolute_difference_in_changes_between_atoms_as_percent_of_their_mean_size": 17.9}}, "median minutes for one hole on 32 CPUs, with each functional starting from the last one's orbitals": {"PBEsol": 6.9, "r²SCAN": 7.3, "HSE06": 40.1}, "run_times": ["single points of the ground state in VASP, in PBEsol, then r²SCAN, then HSE06, 4 runs (260 to 261 atoms): 2,711 to 6,824 s each on 32 vCPUs (AMD EPYC).", "single points with a core hole in VASP, in PBEsol, then r²SCAN, then HSE06, 28 runs (260 to 261 atoms): 2,379 to 4,591 s each on 32 vCPUs (AMD EPYC, Intel Xeon)."]}